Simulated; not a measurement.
{"formula": "Yb(H2PO2)3", "space_group": "C2/m", "property": "relaxed structure and formation energy", "method": {"name": "r²SCAN+rVV10", "program": "dft", "known_error": "On layered crystals in our tests, it missed measured formation enthalpies by 0.08 eV per atom and volumes by 1.9% on average."}, "notes": ["The values with spin–orbit coupling rest on a further run, with no atom moved and the spins started along c. All the others leave it out.", "The hull is built from a list of measured and predicted phases of these elements, in the same method. Most of those were relaxed by a learned potential and then loosely by DFT, which in a few left the potential's cell as it was.", "The formation energy leaves out zero-point energy, which matters with so much hydrogen.", "A label such as Yb1 counts that element's sites, in the structure's order.", "The formation energy is relative to fcc Yb, H₂ molecules, black P (measured enthalpies usually start from red P or else from white P, which lies higher) and O₂ molecules.", "Our list of phases has no other structure of this formula, so none was compared.", "r²SCAN binds trivalent Yb too weakly, by about 0.6 eV for each Yb atom beyond its usual error, and divalent YbCl₂ by 0.4, in our tests against measurement. It also puts Yb's filled 4f levels too high, which narrows the gap of a compound of divalent Yb or closes it.", "Beside the open 4f shell of trivalent Ce, Eu or Yb, the gap in r²SCAN+rVV10 usually opens at the 4f levels, and was 4 to 8 times too narrow in our tests on five oxides.", "With spin–orbit coupling a gap in r²SCAN+rVV10 is usually too narrow, so it needn't be nearer the real one than the gap without.", "r²SCAN+rVV10 can choose the wrong magnetic order, or give one to a crystal that really has none."], "caution": "Some of these results are doubtful; see the notes after them.", "values": {"formation_energy_eV_per_atom": -1.539, "energy_above_hull_meV_per_atom": 62, "cohesive_energy_eV_per_atom": 4.29, "band_gap_eV": 1.0, "gap_is_direct": false, "least_direct_gap_eV": 1.01, "density_g_per_cm3": 3.15, "volume_Å3_per_atom": 12.14, "magnetic_order": "ferromagnetic", "kind_of_order_is_decided_in_this_method": false, "net_moment_μB_per_formula_unit": 1.0, "formation_energy_with_spin_orbit_eV_per_atom": -1.546, "band_gap_with_spin_orbit_eV": 0.72, "dimensions_of_bonding": 2, "is_polar": false, "nearest_neighbours_Å": {"H–P": 1.4, "P–O": 1.51, "Yb–O": 2.19}, "neighbours": {"Yb1 and Yb2": "6 O at 2.19 to 2.20 Å [YbO₆ octahedron]", "H1, H2, H3, H4 and H5": "1 P at 1.40 to 1.41 Å", "P1, P2 and P3": "2 H at 1.40 to 1.41 Å and 2 O at 1.51 to 1.52 Å (O–P–O 116 to 117°)", "O1, O2, O3 and O4": "1 P at 1.51 to 1.52 Å and 1 Yb at 2.19 to 2.20 Å"}, "lowest_mixture_of_other_formulas": [{"formula": "YbPO4", "space_group": "I4_1/amd", "share_of_atoms": 0.375, "formation_energy_eV_per_atom": -3.147, "structure_is_from": "the Materials Project"}, {"formula": "PH3", "space_group": "Pnma", "share_of_atoms": 0.351, "formation_energy_eV_per_atom": -0.027, "structure_is_from": "our own calculations"}, {"formula": "(H3PO4)2·H2O", "space_group": "P2_1/c", "share_of_atoms": 0.264, "formation_energy_eV_per_atom": -1.559, "structure_is_from": "the Materials Project"}, {"formula": "P15H", "space_group": "P-1", "share_of_atoms": 0.01, "formation_energy_eV_per_atom": -0.005, "structure_is_by_analogy": true}], "energy_above_that_mixture_meV_per_atom": 62}, "measured": ["Measured at an unlisted temperature: a = 14.281 Å, b = 5.658 Å, c = 12.006 Å and β = 122.26° (source paper unknown; COD 4322543). The relaxed volume is 5.3% smaller. In the measured cell, the relaxed fractional coordinates put every atom but H within 0.20 Å of its measured place, and every H within 0.49 Å. A measured place of H is often rough, above all where it was found with X-rays, which hardly see H and put it too near the atom that it is bonded to. One P atom's 2 nearest O in the measured crystal lie at a mean of 1.46 Å, and in the relaxed one the same atoms lie at a mean of 1.51 Å. Either the calculation or the measurement may be at fault, since published coordinates are often much less sure than the cell.", "Measured: volume 12.82 Å³/atom (293 K, diffraction)."], "structure": {"cell": {"a": 13.628, "b": 5.692, "c": 11.807, "beta": 121.99}, "sites": [["Yb", "2a", 0, 0, 0], ["Yb", "2c", 0, 0, 0.5], ["H", "4i", 0.2021, 0, 0.3856], ["H", "4i", 0.2839, 0, 0.2639], ["H", "4i", 0.3297, 0, 0.648], ["H", "4i", 0.4771, 0, 0.2222], ["H", "8j", 0.237, 0.1954, 0.8724], ["P", "4i", 0.1672, 0, 0.8545], ["P", "4i", 0.3098, 0, 0.3963], ["P", "4i", 0.4212, 0, 0.7821], ["O", "4i", 0.0622, 0, 0.7139], ["O", "4i", 0.1434, 0, 0.9662], ["O", "8j", 0.0847, 0.2745, 0.154], ["O", "8j", 0.1281, 0.2735, 0.5369]], "relaxed_in": "r²SCAN+rVV10", "before_relaxation": {"source": "a measured one from the Crystallography Open Database", "space_group": "C2/m", "cell": {"a": 14.281, "b": 5.658, "c": 12.006, "beta": 122.26}, "sites": [["Yb", "2a", 0, 0, 0], ["Yb", "2c", 0, 0, 0.5], ["H", "4i", 0.213, 0, 0.398], ["H", "4i", 0.3, 0, 0.278], ["H", "4i", 0.303, 0, 0.661], ["H", "4i", 0.498, 0, 0.237], ["H", "8j", 0.216, 0.229, 0.883], ["P", "4i", 0.1596, 0, 0.8536], ["P", "4i", 0.322, 0, 0.4121], ["P", "4i", 0.4107, 0, 0.7852], ["O", "4i", 0.0755, 0, 0.7135], ["O", "4i", 0.1283, 0, 0.9516], ["O", "8j", 0.0891, 0.2755, 0.1492], ["O", "8j", 0.1181, 0.2762, 0.5227]]}}, "notes_on_the_results": {"notes": ["DFT reaches this structure both by itself and after a learned potential has taken the relaxation's first steps. No distortion of lower symmetry was looked for, except any that an order of spins or orbitals brings, so the crystal may be unstable against one.", "The lowest orders that were compared lie within 1 meV per magnetic atom of each other, so in this method the crystal would order only below about 10 K, if at all, unless other pairs of spins couple more strongly.", "Its volume ends 5% smaller than in the measured structure from which it began. The calculation leaves out thermal and zero-point expansion.", "Through its 6 O, each Yb shares corners with 6 P. Through its 2 H and 2 O, each P shares corners with 2 Yb.", "The strongest bonds, judged by their lengths, form layers, and the shortest contact between those is H–O at 2.45 Å. Between atoms other than H it is P–O at 3.28 Å.", "The magnetic order is undecided, since the lowest states are too close to rank with confidence.", "The band gap is indirect, from the zone-boundary point k = (1, 0, 0) to the zone-boundary point k = (0, 0, 0.5). Both edges of the gap belong to the minority spin. The least direct gap within one spin lies at the zone-boundary point k = (1, 0, 0). Here k is in the reciprocal axes of the conventional cell."]}, "run_times": {"relaxation_and_ground_state": ["The learned potential PET-MAD, first guess at the structure, which DFT may not use (32 atoms): 19 s on 4 vCPUs (Intel Xeon).", "r²SCAN+rVV10 single point, 20 runs (spin-polarised): from 15 s (32 atoms, 24 k-points, light settings) to 4.4 min (64 atoms, 12 k-points, light settings) on 16 vCPUs, summing to 27 min.", "r²SCAN+rVV10 single point (32 atoms, 24 k-points, light settings): 41 s on 4 vCPUs (AMD EPYC).", "r²SCAN+rVV10 relaxation, 5 runs (spin-polarised): from 1.9 min (32 atoms, 120 k-points, 2 steps) to 15 min (32 atoms, 48 k-points, 19 steps) on 16 vCPUs, summing to 32 min.", "r²SCAN+rVV10 relaxation, 2 runs (128 atoms, spin-polarised): 71 min (48 k-points, 6 steps) and 1.7 h (36 k-points, 2 steps) on 32 vCPUs.", "r²SCAN+rVV10 relaxation, with its SCF unconverged (128 atoms, 48 k-points, spin-polarised, 4 steps): 68 min on 32 vCPUs (AMD EPYC).", "r²SCAN+rVV10 relaxation, out of memory (128 atoms, 48 k-points, spin-polarised): 9 s on 32 vCPUs (AMD EPYC).", "r²SCAN+rVV10 single point with band energies, 3 runs (32 atoms, spin-polarised): from 43 s (24 k-points, bands at 15 k-points) to 2.3 min (192 k-points, bands at 68 k-points) on 16 vCPUs (AMD EPYC), summing to 5.2 min.", "r²SCAN+rVV10+SOC single point with band energies, 2 runs (32 atoms, 24 k-points): 4.6 min (bands at 15 k-points) and 15 min (with a search for the band edges over many further k-points) on 16 vCPUs (AMD EPYC).", "Together these used 152 vCPU-hours."]}}